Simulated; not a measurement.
{"formula": "Ba2MgWO6", "space_group": "Fm-3m", "property": "permittivity and refractive index", "units": {}, "notes": ["The starting structure is a measured one from the Crystallography Open Database, with 10 atoms in the primitive cell.", "The ground states with a U are in PBE+U (U = 6.2 eV on W).", "A method without structure_from relaxed the crystal itself. Its time sums all of its runs on this crystal, with any search of magnetic orders. A method with structure_from starts from that ground state, whose runs its time leaves out, and so does one with relaxed_again_from, which then relaxes the crystal by its own method. Runs on elements and free atoms, which many crystals share, are mostly left out too. Machines differ, so like runs' times can differ severalfold. K-points are counted before symmetry."], "calculated": {"the local density approximation": [{"method": "LDA", "program": "our DFT code", "structure_from": "LDA", "calculation": "the dielectric response", "qualified_as": {"refractive index": "of the electrons alone, at long wavelengths", "birefringence": "of the electrons alone, at long wavelengths; in size"}, "values": {"static permittivity": 20.7, "electronic permittivity": 4.64, "refractive index": 2.15, "birefringence": 0.0}, "vCPU_hours": 0.098, "longest_run": "Our DFT code, LDA DFPT Γ-point phonons, permittivity and Born charges with their ground state (10 atoms, 5×5×5 k-mesh, 6×6×6 k-mesh for the field's response in a reduced basis): 88 s on 4 vCPUs (AMD EPYC)"}], "GGAs": [{"method": "BLYP", "program": "our DFT code", "structure_from": "BLYP", "calculation": "the dielectric response", "qualified_as": {"refractive index": "of the electrons alone, at long wavelengths", "birefringence": "of the electrons alone, at long wavelengths; in size"}, "values": {"static permittivity": 27.6, "electronic permittivity": 4.38, "refractive index": 2.09, "birefringence": 0.0}, "vCPU_hours": 0.064, "longest_run": "Our DFT code, BLYP DFPT Γ-point phonons, permittivity and Born charges with their ground state (10 atoms, 5×5×5 k-mesh): 58 s on 4 vCPUs (AMD EPYC)"}, {"method": "PBE", "program": "our DFT code", "structure_from": "PBE", "calculation": "the dielectric response", "qualified_as": {"refractive index": "of the electrons alone, at long wavelengths", "birefringence": "of the electrons alone, at long wavelengths; in size"}, "values": {"static permittivity": 24.7, "electronic permittivity": 4.52, "refractive index": 2.13, "birefringence": 0.0}, "vCPU_hours": 0.16, "longest_run": "Our DFT code, PBE DFPT Γ-point phonons, permittivity and Born charges with their ground state (10 atoms, 5×5×5 k-mesh, 6×6×6 k-mesh for the field's response in a reduced basis): 2.5 min on 4 vCPUs (AMD EPYC)"}, {"method": "PBEsol", "program": "our DFT code", "structure_from": "PBEsol", "calculation": "the dielectric response", "qualified_as": {"refractive index": "of the electrons alone, at long wavelengths", "birefringence": "of the electrons alone, at long wavelengths; in size"}, "values": {"static permittivity": 22.3, "electronic permittivity": 4.62, "refractive index": 2.15, "birefringence": 0.0}, "vCPU_hours": 0.099, "longest_run": "Our DFT code, PBEsol DFPT Γ-point phonons, permittivity and Born charges with their ground state (10 atoms, 5×5×5 k-mesh, 6×6×6 k-mesh for the field's response in a reduced basis): 89 s on 4 vCPUs (AMD EPYC)"}, {"method": "revPBE", "program": "our DFT code", "structure_from": "revPBE", "calculation": "the dielectric response", "qualified_as": {"refractive index": "of the electrons alone, at long wavelengths", "birefringence": "of the electrons alone, at long wavelengths; in size"}, "values": {"static permittivity": 27.5, "electronic permittivity": 4.46, "refractive index": 2.11, "birefringence": 0.0}, "vCPU_hours": 0.064, "longest_run": "Our DFT code, revPBE DFPT Γ-point phonons, permittivity and Born charges with their ground state (10 atoms, 5×5×5 k-mesh): 58 s on 4 vCPUs (AMD EPYC)"}, {"method": "RPBE", "program": "our DFT code", "structure_from": "RPBE", "calculation": "the dielectric response", "qualified_as": {"refractive index": "of the electrons alone, at long wavelengths", "birefringence": "of the electrons alone, at long wavelengths; in size"}, "values": {"static permittivity": 28.6, "electronic permittivity": 4.44, "refractive index": 2.11, "birefringence": 0.0}, "vCPU_hours": 0.064, "longest_run": "Our DFT code, RPBE DFPT Γ-point phonons, permittivity and Born charges with their ground state (10 atoms, 5×5×5 k-mesh): 58 s on 4 vCPUs (AMD EPYC)"}], "GGAs with dispersion forces": [{"method": "PBE+D3", "program": "our DFT code", "structure_from": "PBE+D3", "calculation": "the dielectric response", "qualified_as": {"refractive index": "of the electrons alone, at long wavelengths", "birefringence": "of the electrons alone, at long wavelengths; in size"}, "values": {"static permittivity": 22.1, "electronic permittivity": 4.54, "refractive index": 2.13, "birefringence": 0.0}, "vCPU_hours": 0.15, "longest_run": "Our DFT code, PBE+D3 DFPT Γ-point phonons, permittivity and Born charges with their ground state (10 atoms, 5×5×5 k-mesh, 6×6×6 k-mesh for the field's response in a reduced basis): 2.3 min on 4 vCPUs (Intel Xeon)"}, {"method": "revPBE+D3", "program": "our DFT code", "structure_from": "revPBE+D3", "calculation": "the dielectric response", "qualified_as": {"refractive index": "of the electrons alone, at long wavelengths", "birefringence": "of the electrons alone, at long wavelengths; in size"}, "values": {"static permittivity": 22.0, "electronic permittivity": 4.52, "refractive index": 2.13, "birefringence": 0.0}, "vCPU_hours": 0.1, "longest_run": "Our DFT code, revPBE+D3 DFPT Γ-point phonons, permittivity and Born charges with their ground state (10 atoms, 5×5×5 k-mesh, 6×6×6 k-mesh for the field's response in a reduced basis): 91 s on 4 vCPUs (AMD EPYC)"}], "meta-GGAs": [{"method": "r²SCAN", "program": "our DFT code", "structure_from": "r²SCAN", "calculation": "the dielectric response", "qualified_as": {"refractive index": "of the electrons alone, at long wavelengths", "birefringence": "of the electrons alone, at long wavelengths; in size"}, "values": {"static permittivity": 20.7, "electronic permittivity": 4.22, "refractive index": 2.06, "birefringence": 0.0}, "vCPU_hours": 0.15, "longest_run": "Our DFT code, r²SCAN DFPT Γ-point phonons, permittivity and Born charges with their ground state (10 atoms, 4×4×4 k-mesh, 4×4×4 k-mesh for the field's response in a reduced basis, 8×8×8 k-mesh for the sum of the electric susceptibility): 2.3 min on 4 vCPUs (AMD EPYC)"}, {"method": "r²SCAN", "program": "VASP 6.6.1", "structure_from": "r²SCAN", "calculation": "the dielectric response", "qualified_as": {"refractive index": "of the electrons alone, at long wavelengths", "birefringence": "of the electrons alone, at long wavelengths; in size"}, "notes": ["VASP calculated the response to a field from finite fields, and the vibrations at Γ from displacements in r²SCAN, for the crystal as our DFT code relaxed it."], "values": {"static permittivity": 20.2, "electronic permittivity": 4.19, "refractive index": 2.05, "birefringence": 0.0}}, {"method": "r²SCAN", "program": "our DFT code", "structure_from": "r²SCAN+rVV10", "calculation": "the dielectric response", "qualified_as": {"refractive index": "of the electrons alone, at long wavelengths", "birefringence": "of the electrons alone, at long wavelengths; in size"}, "values": {"electronic permittivity": 4.24, "refractive index": 2.06, "birefringence": 0.0}, "vCPU_hours": 0.4, "longest_run": "Our DFT code, r²SCAN+rVV10 finite-difference Γ-point phonons with their ground state (10 atoms, 4×4×4 k-mesh): 76 s on 16 vCPUs (AMD EPYC)", "time_is_shared_with": ["r²SCAN+rVV10"]}, {"method": "r²SCAN", "program": "our DFT code", "structure_from": "r²SCAN+D4", "calculation": "the dielectric response", "qualified_as": {"refractive index": "of the electrons alone, at long wavelengths", "birefringence": "of the electrons alone, at long wavelengths; in size"}, "values": {"electronic permittivity": 4.23, "refractive index": 2.06, "birefringence": 0.0}, "vCPU_hours": 0.14, "longest_run": "Our DFT code, r²SCAN DFPT permittivity and Born charges with their ground state (10 atoms, 4×4×4 k-mesh, 4×4×4 k-mesh for the field's response in a reduced basis): 66 s on 4 vCPUs (AMD EPYC)", "time_is_shared_with": ["r²SCAN+D4"]}, {"method": "r²SCAN+D3", "program": "our DFT code", "structure_from": "r²SCAN+D3", "calculation": "the dielectric response", "qualified_as": {"refractive index": "of the electrons alone, at long wavelengths", "birefringence": "of the electrons alone, at long wavelengths; in size"}, "values": {"static permittivity": 19.8, "electronic permittivity": 4.24, "refractive index": 2.06, "birefringence": 0.0}, "vCPU_hours": 0.17, "longest_run": "Our DFT code, r²SCAN+D3 DFPT Γ-point phonons, permittivity and Born charges with their ground state (10 atoms, 4×4×4 k-mesh, 4×4×4 k-mesh for the field's response in a reduced basis): 2.5 min on 4 vCPUs (AMD EPYC)"}, {"method": "r²SCAN+D4", "program": "our DFT code", "structure_from": "r²SCAN+D4", "calculation": "the dielectric response", "values": {"static permittivity": 20.2}, "vCPU_hours": 0.14, "longest_run": "Our DFT code, r²SCAN DFPT permittivity and Born charges with their ground state (10 atoms, 4×4×4 k-mesh, 4×4×4 k-mesh for the field's response in a reduced basis): 66 s on 4 vCPUs (AMD EPYC)", "time_is_shared_with": ["r²SCAN"]}, {"method": "r²SCAN+rVV10", "program": "our DFT code", "structure_from": "r²SCAN+rVV10", "calculation": "the dielectric response", "values": {"static permittivity": 19.5}, "vCPU_hours": 0.4, "longest_run": "Our DFT code, r²SCAN+rVV10 finite-difference Γ-point phonons with their ground state (10 atoms, 4×4×4 k-mesh): 76 s on 16 vCPUs (AMD EPYC)", "time_is_shared_with": ["r²SCAN"]}], "functionals with a Hubbard U": [{"method": "PBE+U", "program": "our DFT code", "structure_from": "PBE+U", "calculation": "the dielectric response", "qualified_as": {"refractive index": "of the electrons alone, at long wavelengths", "birefringence": "of the electrons alone, at long wavelengths; in size"}, "values": {"static permittivity": 24.9, "electronic permittivity": 4.43, "refractive index": 2.1, "birefringence": 0.0}, "vCPU_hours": 0.062, "longest_run": "Our DFT code, PBE+U DFPT Γ-point phonons, permittivity and Born charges with their ground state (10 atoms, 4×4×4 k-mesh, 4×4×4 k-mesh for the field's response in a reduced basis): 56 s on 4 vCPUs (Intel Xeon)"}], "hybrid functionals": [{"method": "B3LYP", "program": "our DFT code", "structure_from": "B3LYP", "calculation": "the dielectric response", "qualified_as": {"refractive index": "of the electrons alone, at long wavelengths", "birefringence": "of the electrons alone, at long wavelengths; in size"}, "values": {"static permittivity": 24.9, "electronic permittivity": 3.99, "refractive index": 2.0, "birefringence": 0.0}, "vCPU_hours": 1.1, "longest_run": "Our DFT code, B3LYP DFPT Γ-point phonons with their ground state (10 atoms, 4×4×4 k-mesh): 2.9 min on 16 vCPUs (AMD EPYC)"}, {"method": "HSE06", "program": "our DFT code", "structure_from": "HSE06", "calculation": "the dielectric response", "qualified_as": {"refractive index": "of the electrons alone, at long wavelengths", "birefringence": "of the electrons alone, at long wavelengths; in size"}, "values": {"static permittivity": 22.5, "electronic permittivity": 4.04, "refractive index": 2.01, "birefringence": 0.0}, "vCPU_hours": 1.7, "longest_run": "Our DFT code, HSE06 DFPT permittivity and Born charges with their ground state (10 atoms, 16 k-points, 32-point k-mesh for the field's response in a reduced basis, 3×3×3 k-mesh for the exact exchange in that response): 3.8 min on 16 vCPUs (AMD EPYC)"}, {"method": "HSE06+D3", "program": "our DFT code", "structure_from": "HSE06+D3", "calculation": "the dielectric response", "qualified_as": {"refractive index": "of the electrons alone, at long wavelengths", "birefringence": "of the electrons alone, at long wavelengths; in size"}, "values": {"static permittivity": 19.5, "electronic permittivity": 4.08, "refractive index": 2.02, "birefringence": 0.0}, "vCPU_hours": 2.7, "longest_run": "Our DFT code, HSE06+D3 DFPT Γ-point phonons with their ground state (10 atoms, 4×4×4 k-mesh): 8.0 min on 16 vCPUs (AMD EPYC)"}, {"method": "HSEsol", "program": "our DFT code", "structure_from": "HSEsol", "calculation": "the dielectric response", "qualified_as": {"refractive index": "of the electrons alone, at long wavelengths", "birefringence": "of the electrons alone, at long wavelengths; in size"}, "values": {"static permittivity": 20.7, "electronic permittivity": 4.1, "refractive index": 2.02, "birefringence": 0.0}, "vCPU_hours": 1.4, "longest_run": "Our DFT code, HSEsol DFPT Γ-point phonons with their ground state (10 atoms, 4×4×4 k-mesh): 2.7 min on 16 vCPUs (AMD EPYC)"}, {"method": "PBE0", "program": "our DFT code", "structure_from": "PBE0", "calculation": "the dielectric response", "qualified_as": {"refractive index": "of the electrons alone, at long wavelengths", "birefringence": "of the electrons alone, at long wavelengths; in size"}, "values": {"static permittivity": 22.3, "electronic permittivity": 4.02, "refractive index": 2.0, "birefringence": 0.0}, "vCPU_hours": 1.0, "longest_run": "Our DFT code, PBE0 DFPT Γ-point phonons with their ground state (10 atoms, 4×4×4 k-mesh): 2.8 min on 16 vCPUs (AMD EPYC)"}, {"method": "r²SCAN with independent particles and HSE06's gap", "program": "our DFT code", "structure_from": "r²SCAN", "calculation": "an absorption spectrum", "values": {"electronic permittivity": 4.35}, "vCPU_hours": 0.18, "longest_run": "Our DFT code, r²SCAN single point with independent-particle optics (10 atoms, 5×5×5 k-mesh, 45 empty bands): 61 s on 4 vCPUs (AMD EPYC)", "time_is_shared_with": ["r²SCAN with independent particles and HSE06's gap, at 589 nm", "r²SCAN with independent particles and HSE06's gap, at long wavelengths"]}, {"method": "r²SCAN with independent particles and HSE06's gap, at 589 nm", "program": "our DFT code", "structure_from": "r²SCAN", "calculation": "an absorption spectrum", "qualified_as": {"birefringence": "in size"}, "values": {"refractive index": 2.14, "birefringence": 0.0}, "vCPU_hours": 0.18, "longest_run": "Our DFT code, r²SCAN single point with independent-particle optics (10 atoms, 5×5×5 k-mesh, 45 empty bands): 61 s on 4 vCPUs (AMD EPYC)", "time_is_shared_with": ["r²SCAN with independent particles and HSE06's gap", "r²SCAN with independent particles and HSE06's gap, at long wavelengths"]}, {"method": "r²SCAN with independent particles and HSE06's gap, at long wavelengths", "program": "our DFT code", "structure_from": "r²SCAN", "calculation": "an absorption spectrum", "qualified_as": {"birefringence": "in size"}, "values": {"refractive index": 2.09, "birefringence": 0.0}, "vCPU_hours": 0.18, "longest_run": "Our DFT code, r²SCAN single point with independent-particle optics (10 atoms, 5×5×5 k-mesh, 45 empty bands): 61 s on 4 vCPUs (AMD EPYC)", "time_is_shared_with": ["r²SCAN with independent particles and HSE06's gap", "r²SCAN with independent particles and HSE06's gap, at 589 nm"]}, {"method": "r²SCAN0", "program": "our DFT code", "structure_from": "r²SCAN0", "calculation": "the dielectric response", "qualified_as": {"refractive index": "of the electrons alone, at long wavelengths", "birefringence": "of the electrons alone, at long wavelengths; in size"}, "values": {"static permittivity": 20.0, "electronic permittivity": 3.86, "refractive index": 1.96, "birefringence": 0.0}, "vCPU_hours": 1.1, "longest_run": "Our DFT code, r²SCAN0 DFPT Γ-point phonons with their ground state (10 atoms, 4×4×4 k-mesh): 3.5 min on 16 vCPUs (AMD EPYC)"}, {"method": "r²SCANh", "program": "our DFT code", "structure_from": "r²SCANh", "calculation": "the dielectric response", "qualified_as": {"refractive index": "of the electrons alone, at long wavelengths", "birefringence": "of the electrons alone, at long wavelengths; in size"}, "values": {"static permittivity": 20.4, "electronic permittivity": 4.06, "refractive index": 2.02, "birefringence": 0.0}, "vCPU_hours": 1.3, "longest_run": "Our DFT code, r²SCANh DFPT Γ-point phonons with their ground state (10 atoms, 4×4×4 k-mesh): 4.0 min on 16 vCPUs (AMD EPYC)"}]}}